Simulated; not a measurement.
{"formula": "TaHS2", "space_group": "R3m", "property": "one free layer's structure and bands, and the energy to peel it off the crystal", "method": {"name": "r²SCAN+rVV10, with HSE06 for the gap that is marked so", "program": "dft", "known_error": "In our tests its exfoliation energies lay within the wide scatter of measurements for three crystals and 35% under the one measurement for a fourth, the gaps of 11 monolayers were on average a fifth narrower than tunnelling spectra give on a substrate (which itself narrows them), and the ionisation energies of three dichalcogenides were within 0.15 eV of the usual values on a substrate, so that with the narrow gaps their affinities came out 0.4 to 0.6 eV too large, while wide-gap BN's ionisation energy was 1.5 eV too small. Those tests were all without HSE06."}, "notes": ["The layer's other figures leave out spin–orbit coupling.", "The shortest contact between the crystal's layers is S–S.", "The layer was relaxed with about 14 Å of vacuum between its images, keeping its symmetry, and wasn't tested for distortions or unstable vibrations. Its cell is converged to about 0.3% by its stress, with any steps made between relaxations in fixed cells.", "The space group and the ground state are the bulk crystal's, as are the sizes of the errors in the later notes, though their warnings about the method hold for the layer too.", "The remaining notes are on the crystal's structure and ground state.", "The gap in r²SCAN+rVV10 is typically 20 to 30% too narrow, by our tests.", "With spin–orbit coupling a gap in r²SCAN+rVV10 is usually too narrow, so it needn't be nearer the real one than the gap without."], "caution": "Some of these results are doubtful; see the notes after them.", "structure": {"free_layer": {"layer_group_in_its_standard_setting": "p-6m2", "cell": {"a": 3.325, "b": 3.325, "gamma": 120.0}, "columns": ["element", "x", "y", "height_Å"], "atoms": [["Ta", 0.0, 0.0, 0.0], ["H", 0.3333, 0.6667, 0.0], ["S", 0.6667, 0.3333, -1.627], ["S", 0.6667, 0.3333, 1.627]], "relaxed_in": "r²SCAN+rVV10"}, "bulk_crystal": {"cell": {"a": 3.325, "c": 18.994}, "sites": [["Ta", "3a", 0, 0, 0], ["H", "3a", 0, 0, 0.3331], ["S", "3a", 0, 0, 0.581], ["S", "3a", 0, 0, 0.7522]], "relaxed_in": "r²SCAN+rVV10", "starting_structure": "a calculated one from the Alexandria database"}}, "values": {"exfoliation_energy_meV_per_Å2": 20.7, "exfoliation_energy_meV_per_atom": 50, "layer_band_gap_eV": 2.84, "layer_gap_is_direct": false, "layer_least_direct_gap_eV": 3.18, "layer_valence_top_at": "a point 0.2 of the way from Γ to K", "layer_conduction_bottom_at": "K", "layer_band_gap_hse06_eV": 3.3, "layer_band_gap_with_spin_orbit_eV": 2.81, "layer_ionisation_energy_eV": 6.94, "layer_electron_affinity_eV": 4.09, "layer_magnetic_order": "none", "layer_thickness_between_outermost_nuclei_Å": 3.25, "layer_strain_when_freed_percent": 0.0, "layer_spacing_in_the_crystal_Å": 6.33, "shortest_contact_between_layers_Å": 3.63}, "ground_state": {"method": "r²SCAN+rVV10", "program": "dft", "energy_above_hull_meV_per_atom": 0, "magnetic_order": "none"}, "notes_on_the_results": {"notes": ["Where the edges lie is less sure than the gap, since other valleys may come close.", "In HSE06, by the DFT code, at the same positions and without spin–orbit coupling, the layer's gap is 3.30 eV, indirect by 0.33 eV. The crystal's gap in HSE06 is 2.75 eV.", "In the DFT code's r²SCAN+rVV10, the layer's gap is 2.81 eV with spin–orbit coupling and 2.84 eV without."]}, "run_times": {"this_property": ["r²SCAN+rVV10 single point, 5 runs (4 atoms): from 5 s (49 k-points, cell with vacuum) to 9 s (245 k-points) on 4 vCPUs (Intel Xeon), summing to 36 s.", "r²SCAN+rVV10 relaxation in a fixed cell, 2 runs (4 atoms, 49 k-points, cell with vacuum): 6 s (2 steps) and 6 s (4 steps) on 4 vCPUs (Intel Xeon).", "r²SCAN+rVV10 single point with band energies, 8 runs (4 atoms, 49 k-points, cell with vacuum): from 8 s (bands at 38 k-points) to 13 s (bands at 63 k-points) on 4 vCPUs (Intel Xeon), summing to 77 s.", "HSE06 single point with band energies, 2 runs (4 atoms, bands at 5 k-points): 12 s (196 k-points) and 23 s (98 k-points, cell with vacuum) on 16 vCPUs (Intel Xeon).", "r²SCAN+rVV10+SOC single point with band energies (4 atoms, 72 k-points, bands at 13 k-points, cell with vacuum): 12 s on 4 vCPUs (Intel Xeon).", "Together these used 18 vCPU-minutes."]}}